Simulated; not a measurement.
{"formula": "C24H32N10NiO10", "space_group": "P-1", "property": "electric field gradients and quadrupole couplings", "method": {"name": "r²SCAN+rVV10", "program": "our DFT code", "known_error": "In our tests on 74 crystals, none a known magnet or with a U, 83 quadrupole couplings lay typically 10% from the measured ones, but small ones can be far off, and in four salts with nearly degenerate d orbitals Fe's Mössbauer splittings were mostly 1.6 to 3 times too large."}, "notes": ["The gradients are for atoms at rest. Vzz is the tensor's principal value of largest size. A coupling is the size of eQVzz/h, for the isotope's tabulated quadrupole moment Q (Stone, IAEA, INDC(NDS)-0833, 2021). A site's number counts its element's sites in the structure's order.", "The gradient at Ni is less sure than the known error says. In our repeats of gradients over 0.3 × 10²¹ V/m² that passed our other checks, our DFT code's and VASP's sizes differed by over a quarter at 17 of 48 sites of Ni and 12 of 44 of Ir, against 4% of all others.", "The gradients are those of the magnetic state, whose order, uneven filling of the orbitals or slight distortion can give a site a gradient or an asymmetry that the structure's symmetry forbids. Where it makes a site's atoms differ, the largest is given. An NQR line leaves out the hyperfine field of that order, which would split it.", "Our tests had no ²H, and no ¹⁴N in a molecule. Where water or a CH₃, NH₃ or NH₄ group turns, a measured coupling is an average, and can be far smaller.", "The remaining notes are on the crystal's structure and ground state.", "Without a U, the gap in r²SCAN+rVV10 of a compound with moments on an open d shell can be several times too narrow.", "r²SCAN+rVV10 can choose the wrong magnetic order, or give one to a crystal that really has none."], "caution": "Some of these results are doubtful; see the notes after them.", "values": {"sites": {"Ni": {"Vzz_1e21_V_per_m2": 4.53, "asymmetry": 0.32, "isotope": "61Ni", "quadrupole_coupling_size_MHz": 17.8, "highest_NQR_line_MHz": 9.03}, "C1": {"Vzz_1e21_V_per_m2": 3.29, "asymmetry": 0.33}, "C2": {"Vzz_1e21_V_per_m2": 3.63, "asymmetry": 0.26}, "C3": {"Vzz_1e21_V_per_m2": 3.14, "asymmetry": 0.07}, "C4": {"Vzz_1e21_V_per_m2": 3.23, "asymmetry": 0.06}, "C5": {"Vzz_1e21_V_per_m2": -1.73, "asymmetry": 0.03}, "C6": {"Vzz_1e21_V_per_m2": -1.81, "asymmetry": 0.04}, "C7": {"Vzz_1e21_V_per_m2": 3.18, "asymmetry": 0.65}, "C8": {"Vzz_1e21_V_per_m2": 3.02, "asymmetry": 0.66}, "C9": {"Vzz_1e21_V_per_m2": -1.09, "asymmetry": 0.56}, "C10": {"Vzz_1e21_V_per_m2": -1.03, "asymmetry": 0.54}, "C11": {"Vzz_1e21_V_per_m2": -2.3, "asymmetry": 0.47}, "C12": {"Vzz_1e21_V_per_m2": -2.46, "asymmetry": 0.36}, "O1": {"Vzz_1e21_V_per_m2": -10.5, "asymmetry": 0.91, "isotope": "17O", "quadrupole_coupling_size_MHz": 6.51, "highest_NQR_line_MHz": 1.75}, "O2": {"Vzz_1e21_V_per_m2": -12.4, "asymmetry": 0.62, "isotope": "17O", "quadrupole_coupling_size_MHz": 7.68, "highest_NQR_line_MHz": 2.17}, "O3": {"Vzz_1e21_V_per_m2": -12.2, "asymmetry": 0.63, "isotope": "17O", "quadrupole_coupling_size_MHz": 7.55, "highest_NQR_line_MHz": 2.13}, "O4": {"Vzz_1e21_V_per_m2": -13.3, "asymmetry": 0.85, "isotope": "17O", "quadrupole_coupling_size_MHz": 8.21, "highest_NQR_line_MHz": 2.23}, "O5": {"Vzz_1e21_V_per_m2": -12.9, "asymmetry": 0.79, "isotope": "17O", "quadrupole_coupling_size_MHz": 7.98, "highest_NQR_line_MHz": 2.18}, "N1": {"Vzz_1e21_V_per_m2": -5.22, "asymmetry": 0.53, "Vzz_axis": "at 53° to its shortest bond (to C)", "isotope": "14N", "quadrupole_coupling_size_MHz": 2.58, "highest_NQR_line_MHz": 2.28}, "N2": {"Vzz_1e21_V_per_m2": -5.09, "asymmetry": 0.55, "Vzz_axis": "at 53° to its shortest bond (to C)", "isotope": "14N", "quadrupole_coupling_size_MHz": 2.52, "highest_NQR_line_MHz": 2.23}, "N3": {"Vzz_1e21_V_per_m2": -9.04, "asymmetry": 0.32, "Vzz_axis": "at 59° to its shortest bond (to C)", "isotope": "14N", "quadrupole_coupling_size_MHz": 4.47, "highest_NQR_line_MHz": 3.71}, "N4": {"Vzz_1e21_V_per_m2": -3.57, "asymmetry": 0.93, "Vzz_axis": "at 89° to the line to its nearest atom, an H", "isotope": "14N", "quadrupole_coupling_size_MHz": 1.76, "highest_NQR_line_MHz": 1.73}, "N5": {"Vzz_1e21_V_per_m2": -3.75, "asymmetry": 0.85, "Vzz_axis": "at 89° to the line to its nearest atom, an H", "isotope": "14N", "quadrupole_coupling_size_MHz": 1.85, "highest_NQR_line_MHz": 1.78}, "H1": {"Vzz_1e21_V_per_m2": 2.64, "asymmetry": 0.11, "isotope": "2H", "quadrupole_coupling_size_MHz": 0.182, "highest_NQR_line_MHz": 0.142}, "H2": {"Vzz_1e21_V_per_m2": 3.19, "asymmetry": 0.1, "isotope": "2H", "quadrupole_coupling_size_MHz": 0.221, "highest_NQR_line_MHz": 0.171}, "H3": {"Vzz_1e21_V_per_m2": 2.9, "asymmetry": 0.04, "isotope": "2H", "quadrupole_coupling_size_MHz": 0.2, "highest_NQR_line_MHz": 0.152}, "H4": {"Vzz_1e21_V_per_m2": 3.06, "asymmetry": 0.1, "isotope": "2H", "quadrupole_coupling_size_MHz": 0.212, "highest_NQR_line_MHz": 0.164}, "H5": {"Vzz_1e21_V_per_m2": 2.91, "asymmetry": 0.04, "isotope": "2H", "quadrupole_coupling_size_MHz": 0.201, "highest_NQR_line_MHz": 0.153}, "H6": {"Vzz_1e21_V_per_m2": 3.53, "asymmetry": 0.12, "isotope": "2H", "quadrupole_coupling_size_MHz": 0.244, "highest_NQR_line_MHz": 0.191}, "H7": {"Vzz_1e21_V_per_m2": 3.05, "asymmetry": 0.1, "isotope": "2H", "quadrupole_coupling_size_MHz": 0.211, "highest_NQR_line_MHz": 0.163}, "H8": {"Vzz_1e21_V_per_m2": 3.36, "asymmetry": 0.12, "isotope": "2H", "quadrupole_coupling_size_MHz": 0.232, "highest_NQR_line_MHz": 0.181}, "H9": {"Vzz_1e21_V_per_m2": 3.56, "asymmetry": 0.12, "isotope": "2H", "quadrupole_coupling_size_MHz": 0.246, "highest_NQR_line_MHz": 0.192}, "H10": {"Vzz_1e21_V_per_m2": 2.79, "asymmetry": 0.07, "isotope": "2H", "quadrupole_coupling_size_MHz": 0.193, "highest_NQR_line_MHz": 0.148}, "H11": {"Vzz_1e21_V_per_m2": 3.13, "asymmetry": 0.12, "isotope": "2H", "quadrupole_coupling_size_MHz": 0.216, "highest_NQR_line_MHz": 0.169}, "H12": {"Vzz_1e21_V_per_m2": 2.32, "asymmetry": 0.21, "isotope": "2H", "quadrupole_coupling_size_MHz": 0.16, "highest_NQR_line_MHz": 0.128}, "H13": {"Vzz_1e21_V_per_m2": 2.82, "asymmetry": 0.06, "isotope": "2H", "quadrupole_coupling_size_MHz": 0.195, "highest_NQR_line_MHz": 0.149}, "H14": {"Vzz_1e21_V_per_m2": 3.02, "asymmetry": 0.09, "isotope": "2H", "quadrupole_coupling_size_MHz": 0.209, "highest_NQR_line_MHz": 0.162}, "H15": {"Vzz_1e21_V_per_m2": 2.19, "asymmetry": 0.2, "isotope": "2H", "quadrupole_coupling_size_MHz": 0.152, "highest_NQR_line_MHz": 0.121}, "H16": {"Vzz_1e21_V_per_m2": 2.75, "asymmetry": 0.12, "isotope": "2H", "quadrupole_coupling_size_MHz": 0.19, "highest_NQR_line_MHz": 0.148}}}, "structure": {"cell": {"a": 8.615, "b": 9.222, "c": 9.736, "alpha": 104.45, "beta": 101.37, "gamma": 107.07}, "sites": [["Ni", "1a", 0, 0, 0], ["C", "2i", 0.0662, 0.5176, 0.3505], ["C", "2i", 0.1174, 0.581, 0.7319], ["C", "2i", 0.1402, 0.6761, 0.3575], ["C", "2i", 0.1658, 0.4518, 0.4265], ["C", "2i", 0.1924, 0.3827, 0.0586], ["C", "2i", 0.2828, 0.8415, 0.099], ["C", "2i", 0.3103, 0.7597, 0.4357], ["C", "2i", 0.3334, 0.5449, 0.5035], ["C", "2i", 0.3336, 0.2344, 0.105], ["C", "2i", 0.3578, 0.0905, 0.1156], ["C", "2i", 0.3613, 0.4774, 0.1054], ["C", "2i", 0.4563, 0.9081, 0.158], ["O", "2i", 0.028, 0.9568, 0.7843], ["O", "2i", 0.1694, 0.7269, 0.7416], ["O", "2i", 0.2077, 0.5111, 0.7848], ["O", "2i", 0.2364, 0.2114, 0.7162], ["O", "2i", 0.2514, 0.1104, 0.4279], ["N", "2i", 0.1758, 0.2311, 0.059], ["N", "2i", 0.2218, 0.9561, 0.0728], ["N", "2i", 0.4071, 0.6958, 0.5071], ["N", "2i", 0.4491, 0.3812, 0.1343], ["N", "2i", 0.5013, 0.0662, 0.1672], ["H", "2i", 0.0822, 0.0752, 0.2933], ["H", "2i", 0.0688, 0.8667, 0.7631], ["H", "2i", 0.0681, 0.7348, 0.3028], ["H", "2i", 0.0839, 0.4147, 0.0242], ["H", "2i", 0.1132, 0.3311, 0.4292], ["H", "2i", 0.1611, 0.1312, 0.7464], ["H", "2i", 0.2008, 0.719, 0.0737], ["H", "2i", 0.2395, 0.1415, 0.5282], ["H", "2i", 0.2091, 0.3084, 0.743], ["H", "2i", 0.3704, 0.8829, 0.441], ["H", "2i", 0.3669, 0.1809, 0.4372], ["H", "2i", 0.3757, 0.8492, 0.7968], ["H", "2i", 0.4116, 0.4967, 0.5662], ["H", "2i", 0.4266, 0.6013, 0.1194], ["H", "2i", 0.4187, 0.5859, 0.835], ["H", "2i", 0.4499, 0.1409, 0.8055]], "relaxed_in": "r²SCAN+rVV10", "starting_structure": "a measured one from the Crystallography Open Database"}, "ground_state": {"method": "r²SCAN+rVV10", "program": "our DFT code", "energy_above_hull_meV_per_atom": 153, "magnetic_order": "ferromagnetic", "kind_of_order_is_decided_in_this_method": false}, "notes_on_the_results": {"notes": ["By Löwdin's projections, N1's p orbital along the axis of Vzz holds 1.53 electrons, and the two across it 1.22 each on average; N2's p orbital along the axis of Vzz holds 1.53 electrons, and the two across it 1.23 each on average; N3's p orbital along the axis of Vzz holds 1.58 electrons, and the two across it 1.16 each on average. These counts move charge from anions to cations, so they compare only between sites with like neighbours, and to about 0.03 electron. In our tests such counts followed large changes of a gradient, but not always those of about 10%.", "Where the asymmetry is near 1, Vzz's sign and axis say little.", "The remaining notes are on the crystal's structure and ground state.", "Its volume ends 7% smaller than in the measured structure from which it began. The calculation leaves out thermal and zero-point expansion.", "The magnetic order is undecided, since the lowest states are too close to rank with confidence. The spins lie 8.6 Å or more apart and hardly couple, so they would be paramagnetic at all but the lowest temperatures."]}, "run_times": {"this_property": ["Our DFT code, r²SCAN+rVV10 single point with electric field gradients (77 atoms, 64 k-points, spin-polarised): 2.8 min on 16 vCPUs (Intel Xeon).", "Our DFT code, r²SCAN+rVV10 single point (77 atoms, 64 k-points, spin-polarised): 4.3 min on 16 vCPUs (Intel Xeon).", "Together these used 1.9 vCPU-hours."]}}